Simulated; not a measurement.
{"formula": "NaInTe2", "space_group": "I4/mcm", "property": "relaxed structure and ground state", "method": {"name": "BEEF-vdW", "program": "VASP 6.6.1", "in_general": "The crystal is relaxed with density functional theory in VASP, a plane-wave PAW code, using BEEF-vdW, a nonlocal van der Waals functional that was trained on molecules, solids and surfaces, with spin. DFT starts from a learned potential's guess (PET-MAD or PET-OMat) where that lies near the starting structure, and from the starting structure too where the guess goes far. A few collinear magnetic orders are tried wherever a moment survives, and the relaxation keeps the starting symmetry unless such an order lowers it. All this is at 0 K, for perfectly ordered crystals, without zero-point energy, spin–orbit coupling or a Hubbard U. VASP gives the energies, forces and stresses, and our own optimiser moves the atoms and the cell, with the stress corrected for the finite cutoff.", "caveats": ["Spin–orbit coupling, which is left out, may narrow this gap. In our tests on 257 tellurides, pooled over methods from PBE and r²SCAN to hybrids and G₀W₀, it took 0.2 eV off the gap in the median, and up to 0.6."]}, "structure": {"cell": {"a": 8.46, "c": 7.331}, "sites": [["Na", "4a", 0, 0, 0.25], ["In", "4b", 0, 0.5, 0.25], ["Te", "8h", 0.1849, 0.6849, 0]], "relaxed_in": "BEEF-vdW", "starting_structure": "a measured one from the Crystallography Open Database", "before_relaxation": {"space_group": "I4/mcm", "cell": {"a": 8.33, "c": 7.27}, "sites": [["Na", "4a", 0, 0, 0.25], ["In", "4b", 0, 0.5, 0.25], ["Te", "8h", 0.18, 0.68, 0]]}}, "values": {"volume_Å3_per_atom": 32.79, "density_g_per_cm3": 4.98, "formation_energy_eV_per_atom": -0.579, "band_gap_eV": 0.6, "least_direct_gap_eV": 0.72, "magnetic_order": "none"}, "measured": ["Measured at an unlisted temperature: a = 8.330 Å and c = 7.270 Å (Zeitschrift für Naturforschung B 27, 1308, 1972; COD 7222839). The relaxed volume is 4.0% larger. In the measured cell, the relaxed fractional coordinates put every atom within 0.06 Å of its measured place."], "notes_on_the_results": {"notes": ["Relaxed NaInTe₂: space group I4/mcm, 8 atoms in the primitive cell, 32.79 Å³ per atom, 4.98 g/cm³", "Neighbours: Na has 8 Te at 3.59 Å. In has 4 Te at 2.87 Å [InTe₄ tetrahedron, angles 101 to 114°]. Te has 2 In at 2.87 Å (79° apart) and 4 Na at 3.59 Å. The shortest Na–Na distance is 3.67 Å and In–In 3.67 Å.", "Formation energy: −0.579 eV per atom, from bcc Na (space group Im-3m), tetragonal In (space group I4/mmm) and trigonal Te (space group P3_121).", "Magnetism: no moments survive from a start with parallel spins.", "Band gap (BEEF-vdW): 0.60 eV, indirect, from a point near k = (0.19, 0.19, 0) to the zone-boundary point k = (1, 0, 0). The least direct gap is 0.72 eV, at the zone-boundary point k = (1, 0, 0). Spin–orbit coupling, which is left out, may narrow this gap. In our tests on 257 tellurides, pooled over methods from PBE and r²SCAN to hybrids and G₀W₀, it took 0.2 eV off the gap in the median, and up to 0.6. Here k is in the reciprocal axes of the conventional cell."]}, "run_times": {"this_calculation": ["VASP, BEEF-vdW single point (8 atoms, 3×3×3 k-mesh, spin-polarised, light settings): 31 s on 16 vCPUs (AMD EPYC).", "The learned potential PET-OMat, finite-difference Hessian to precondition DFT's relaxation, 2 runs (8 atoms): 7 s each on 4 vCPUs (Intel Xeon).", "VASP, BEEF-vdW relaxation, 2 runs (8 atoms): 1.9 min (3×3×3 k-mesh, 4 steps) and 2.1 min (72 k-points, 3 steps) on 16 vCPUs (AMD EPYC).", "VASP, BEEF-vdW single point with band energies (8 atoms, 72 k-points, bands at 76 k-points): 2.3 min on 16 vCPUs (Intel Xeon).", "Together these used 1.8 vCPU-hours."]}}